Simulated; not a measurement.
{"formula": "TlFe2SnCl8", "space_group": "P1", "property": "band gap", "method": {"name": "HSE06, without phonons or spin–orbit coupling, but for the values that name the coupling", "program": "dft", "known_error": "In our tests on 44 magnetic insulators of 3d metals, HSE06 missed the measured gap, mostly an edge of absorption, by 0.7 eV on average, and was usually too wide."}, "notes": ["Those differ slightly, which adds to the error of any difference between the runs, and can by itself fail a check.", "Whether the gap is direct is judged in the zone of the magnetic cell, which is twice as large as the crystal's primitive cell and folds its bands.", "That is with the moments along c, and is only an estimate, since a magnet's band edges may be other states in the two methods.", "The remaining notes are on the crystal's structure and ground state.", "r²SCAN+U+rVV10 can choose the wrong magnetic order, or give one to a crystal that really has none.", "With a U, an order of the d orbitals can distort a crystal far more than it really does."], "caution": "The crystal's structure or ground state is in some doubt; see the notes after the results.", "values": {"band_gap_eV": 2.12, "gap_type": "indirect, but nearly direct", "least_direct_gap_eV": 2.14, "band_gap_with_spin_orbit_eV": 2.11, "sizes_of_the_largest_moments_within_atomic_spheres_μB": {"Fe": 3.91, "Cl": 0.16}}, "structure": {"cell": {"a": 6.654, "b": 6.719, "c": 8.648, "alpha": 87.76, "beta": 76.44, "gamma": 64.89}, "sites": [["Tl", "1a", 0, 0, 0], ["Fe", "1a", 0.5625, 0.7358, 0.2087], ["Fe", "1a", 0.655, 0.079, 0.6017], ["Sn", "1a", 0.0035, 0.4179, 0.5246], ["Cl", "1a", 0.2741, 0.2137, 0.7319], ["Cl", "1a", 0.3128, 0.607, 0.2044], ["Cl", "1a", 0.4521, 0.0592, 0.1065], ["Cl", "1a", 0.5724, 0.7716, 0.4659], ["Cl", "1a", 0.7091, 0.3608, 0.7486], ["Cl", "1a", 0.8139, 0.165, 0.3601], ["Cl", "1a", 0.9097, 0.5256, 0.0747], ["Cl", "1a", 0.9363, 0.7749, 0.6895]], "relaxed_in": "r²SCAN+U+rVV10 (U = 2.5 eV on Fe)", "starting_structure": "a calculated one from the Alexandria database"}, "ground_state": {"method": "r²SCAN+U+rVV10", "program": "dft", "energy_above_hull_meV_per_atom": 108, "band_gap_eV": 1.59, "band_gap_with_spin_orbit_eV": 1.58, "magnetic_order": "antiferromagnetic"}, "notes_on_the_results": {"notes": ["The gap with spin–orbit coupling is HSE06's, less the 0.01 eV that the coupling takes from the gap in r²SCAN+U+rVV10 on this structure.", "The remaining notes are on the crystal's structure and ground state.", "The crystal's relaxation moved far from the starting structure.", "The crystal's relaxation began in space group C2/m with 12 atoms in the primitive cell, and didn't keep that symmetry."]}, "run_times": {"this_property": ["HSE06 single point with band energies (24 atoms, 12 k-points, bands at 7 k-points, spin-polarised): 6.3 min on 32 vCPUs (Intel Xeon).", "PBEsol+U single point (24 atoms, 6 k-points, spin-polarised): 28 s on 4 vCPUs (Intel Xeon).", "PBEsol+U single point (24 atoms, 6 k-points, spin-polarised): 12 s on 16 vCPUs (Intel Xeon).", "PBEsol+U search for the lowest filling of the orbitals (24 atoms, 6 k-points, spin-polarised, light settings): 1.9 min on 4 vCPUs (Intel Xeon).", "HSE06 single point with band energies (24 atoms, 12 k-points, bands at 7 k-points, spin-polarised): 36 min on 32 vCPUs (Intel Xeon).", "Together these used 23 vCPU-hours."]}}